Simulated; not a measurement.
{"formula": "CaMn2O6", "space_group": "C2/m", "property": "infrared spectrum", "method": {"name": "r²SCAN+U (U = 1.7 eV on Mn), from the harmonic vibrations at Γ and the Born charges, with those charges from Berry phases, and with the electronic permittivity in HSE06", "program": "dft", "known_error": "In our tests of r²SCAN on 200 measured infrared and Raman lines of 41 crystals, half of the frequencies were within 1.6% and nine in ten within 7%, soft ones worst, but no intensity was compared with a measurement; none of those tests was on a magnet."}, "notes": ["In our tests HSE06's electronic permittivity was 5% below the measured one in MnO, and 7 to 25% below PBEsol+U's in four oxides.", "By symmetry, the optical modes are 6Ag + 6Bg, seen in Raman spectra alone; and 5Au + 7Bu, seen in infrared spectra alone.", "Only a few kinds of bond are examined in naming a mode's motion, so it may also stretch others.", "The lines are at their harmonic, transverse frequencies. Stability away from Γ wasn't calculated. Intensities are areas, averaged over directions and for a mole of the formula as it's written. A relative one has the largest as 100, and is null where symmetry forbids the line. Brackets give the direction of the field that is absorbed. Only the main shares of the kinetic energy are given.", "The remaining notes are on the crystal's structure and ground state.", "In our tests on oxides, the gap in r²SCAN with a U missed measured ones by 0.5 eV on average, and was about as often too wide as too narrow.", "r²SCAN+U can choose the wrong magnetic order, or give one to a crystal that really has none."], "caution": "The crystal's structure or ground state is in some doubt; see the notes after the results.", "values": {"infrared_active_lines": 12, "strongest_line_cm-1": 498, "its_intensity_km_per_mol": 2945, "total_intensity_km_per_mol": 6983, "highest_polar_longitudinal_frequency_cm-1": 774, "lines": [{"frequency_cm-1": 157, "symmetry": "Bu (⊥ b)", "relative_intensity": 4, "raman_active": false, "kinetic_energy": "Ca 75%, O 17%"}, {"frequency_cm-1": 208, "symmetry": "Au (∥ b)", "relative_intensity": 0, "raman_active": false, "kinetic_energy": "Ca 81%"}, {"frequency_cm-1": 215, "symmetry": "Bu (⊥ b)", "relative_intensity": 9, "raman_active": false, "kinetic_energy": "Ca 61%, O 36%"}, {"frequency_cm-1": 216, "symmetry": "Ag", "relative_intensity": null, "raman_active": true, "kinetic_energy": "O 97%"}, {"frequency_cm-1": 222, "symmetry": "Bg", "relative_intensity": null, "raman_active": true, "kinetic_energy": "O 78%, Mn 22%"}, {"frequency_cm-1": 261, "symmetry": "Bg", "relative_intensity": null, "raman_active": true, "kinetic_energy": "Mn 64%, O 36%"}, {"frequency_cm-1": 273, "symmetry": "Au (∥ b)", "relative_intensity": 28, "raman_active": false, "kinetic_energy": "O 87%"}, {"frequency_cm-1": 310, "symmetry": "Bu (⊥ b)", "relative_intensity": 10, "raman_active": false, "kinetic_energy": "O 59%, Ca 22%, Mn 19%"}, {"frequency_cm-1": 334, "symmetry": "Bg", "relative_intensity": null, "raman_active": true, "kinetic_energy": "Mn 95%"}, {"frequency_cm-1": 338, "symmetry": "Ag", "relative_intensity": null, "raman_active": true, "kinetic_energy": "O 100%"}, {"frequency_cm-1": 361, "symmetry": "Bu (⊥ b)", "relative_intensity": 0, "raman_active": false, "kinetic_energy": "O 84%"}, {"frequency_cm-1": 424, "symmetry": "Ag", "relative_intensity": null, "raman_active": true, "kinetic_energy": "Mn 72%, O 28%"}, {"frequency_cm-1": 457, "symmetry": "Bu (⊥ b)", "relative_intensity": 49, "raman_active": false, "kinetic_energy": "O 63%, Mn 36%", "motion": "stretches Mn–O"}, {"frequency_cm-1": 497, "symmetry": "Bg", "relative_intensity": null, "raman_active": true, "kinetic_energy": "O 86%", "motion": "stretches Mn–O"}, {"frequency_cm-1": 498, "symmetry": "Au (∥ b)", "relative_intensity": 100, "raman_active": false, "kinetic_energy": "O 77%, Mn 21%", "motion": "stretches Mn–O"}, {"frequency_cm-1": 507, "symmetry": "Bg", "relative_intensity": null, "raman_active": true, "kinetic_energy": "O 97%", "motion": "stretches Mn–O"}, {"frequency_cm-1": 509, "symmetry": "Ag", "relative_intensity": null, "raman_active": true, "kinetic_energy": "O 90%", "motion": "stretches Mn–O"}, {"frequency_cm-1": 513, "symmetry": "Au (∥ b)", "relative_intensity": 25, "raman_active": false, "kinetic_energy": "O 94%", "motion": "stretches Mn–O"}, {"frequency_cm-1": 541, "symmetry": "Bu (⊥ b)", "relative_intensity": 0, "raman_active": false, "kinetic_energy": "O 89%", "motion": "stretches Mn–O"}, {"frequency_cm-1": 590, "symmetry": "Bg", "relative_intensity": null, "raman_active": true, "kinetic_energy": "O 98%", "motion": "stretches Mn–O"}, {"frequency_cm-1": 591, "symmetry": "Bu (⊥ b)", "relative_intensity": 11, "raman_active": false, "kinetic_energy": "O 74%, Mn 25%", "motion": "stretches Mn–O"}, {"frequency_cm-1": 609, "symmetry": "Au (∥ b)", "relative_intensity": 0, "raman_active": false, "kinetic_energy": "O 98%", "motion": "stretches Mn–O"}, {"frequency_cm-1": 626, "symmetry": "Ag", "relative_intensity": null, "raman_active": true, "kinetic_energy": "O 88%", "motion": "stretches Mn–O"}, {"frequency_cm-1": 682, "symmetry": "Ag", "relative_intensity": null, "raman_active": true, "kinetic_energy": "O 97%", "motion": "stretches Mn–O"}]}, "structure": {"cell": {"a": 4.717, "b": 8.885, "c": 5.057, "beta": 90.49}, "sites": [["Ca", "2a", 0, 0, 0], ["Mn", "4h", 0, 0.3445, 0.5], ["O", "4i", 0.387, 0, 0.7169], ["O", "8j", 0.1573, 0.1782, 0.315]], "relaxed_in": "r²SCAN+U (U = 1.7 eV on Mn)", "starting_structure": "a calculated one from the Open Quantum Materials Database"}, "ground_state": {"method": "r²SCAN+U", "program": "dft", "energy_above_hull_meV_per_atom": 176, "magnetic_order": "antiferromagnetic", "kind_of_order_is_decided_in_this_method": false}, "notes_on_the_results": {"notes": ["For one entry of the Born tensor of the site Mn, r²SCAN+U gives 3.42 e and HSE06 gives 5.83 e. So large a difference is rare in our runs, and either calculation's Born charges may be far off, as may any figure that rests on them.", "The Born charges, as means over directions and each element's atoms, are 2.64 for Ca, 3.25 for Mn and −1.52 for O. A line's dipole needn't follow from the mean Born charges, since their principal values run from 1.74 to 4.29 for Ca, from −0.54 to 6.87 for Mn and from −3.82 to −0.16 for O.", "The remaining notes are on the crystal's structure and ground state.", "The crystal's relaxation began in space group P-31m with 9 atoms in the primitive cell, and didn't keep that symmetry.", "The magnetic order is undecided, since the states that were compared may fill their orbitals differently.", "Against the structure on which the magnetic orders were first compared, the lowest one's relaxation strains the crystal by up to 4.7% and shifts atoms by up to 0.19 Å."]}, "run_times": {"this_property": ["r²SCAN+U finite-difference Γ-point phonons with their ground state (18 atoms, 180 k-points, spin-polarised): 9.8 min on 16 vCPUs (Intel Xeon).", "r²SCAN+U single point with Berry-phase polarisation, 16 runs (18 atoms, 320 k-points, spin-polarised): 30 s to 2.9 min each on 16 vCPUs (Intel Xeon), summing to 26 min.", "HSE06 single point (18 atoms, 48 k-points, spin-polarised): 49 s on 16 vCPUs (Intel Xeon).", "HSE06 DFPT permittivity and Born charges with their ground state (18 atoms, 48 k-points, further k-points of its own for the field's response, spin-polarised): 11 min on 32 vCPUs (Intel Xeon).", "Together these used 16 vCPU-hours."]}}